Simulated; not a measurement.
{"formula": "Hf3Ni2Si3", "space_group": "Cmcm", "property": "thermal expansion", "method": {"name": "the quasi-harmonic approximation to first order (Grüneisen's relation), by finite displacements in r²SCAN", "program": "The DFT code for the forces and stresses, with our own scripts for the phonons and their sums", "known_error": "In our test of r²SCAN on 24 metals, mostly elements, the mean coefficient near 300 K was typically 10% from the measured one, and nine in ten were within 27%, while along an axis r²SCAN and PBEsol differed by up to 7 × 10⁻⁶/K in seven metals, and by 17 in a layered one."}, "notes": ["The phonons are frozen waves at 3 special wavevectors, in supercells of up to 32 atoms, with the crystal pulled and pushed by up to 0.8%.", "The modes and the stiffness are kept as at 0 K, so above 300 K a real crystal's coefficient usually rises further than these do.", "The full quasi-harmonic approximation, which lets the crystal soften as it swells and here, as a simplification, takes each frequency as a straight line in the strain, is no surer than the first order.", "In our test, a finer set of wavevectors typically moved the Grüneisen parameter of a group of modes by under 0.1, but by up to 0.4, and its mean frequency by up to 6%.", "The listed modes are at the volume of 0 K, and their Grüneisen parameters are for pressure from all sides. A single mode's is less sure than a group's, above all at a low frequency.", "In a metal the axes are much less sure than their mean.", "Left out are defects, melting and other changes of phase, and any anharmonicity beyond the modes' shift with strain.", "A mean coefficient is over the directions, and at one temperature unless a range is named. The bulk moduli are Reuss's bound. Those at 0 and 300 K are the static lattice's at those temperatures' volumes, so they have only the softening that comes from swelling. The modes are grouped by frequency, and their Grüneisen parameters are weighted by heat capacity. Those, the thermal pressures and any compliances are at the volume of 0 K with zero-point motion, and the mean coefficient is the thermal pressure over three times the modulus there.", "Wavevectors q are in the reciprocal axes of the conventional cell. After ≡ comes the shortest equivalent one.", "The values leave out spin–orbit coupling."], "values": {"mean_linear_expansion_at_300_K_1e-6_per_K": 8.0, "expansion_by_axis_at_300_K_1e-6_per_K": {"a": 11.5, "b": 0.2, "c": 12.3}, "thermal_pressure_by_axis_at_300_K_MPa_per_K": {"a": 4.5, "b": 3.2, "c": 5.0}, "compliances_at_0_K_per_TPa": {"S11": 4.78, "S22": 5.88, "S33": 3.87, "S12": -2.43, "S13": -0.49, "S23": -1.49}, "mean_linear_expansion_by_temperature_1e-6_per_K": {"100 K": 4.6, "200 K": 7.1, "300 K": 8.0, "400 K": 8.4, "500 K": 8.6, "700 K": 8.8, "1000 K": 9.0, "1300 K": 9.0}, "mean_linear_expansion_from_300_to_1000_K_1e-6_per_K": 8.7, "fully_quasi_harmonic_expansion_at_300_K_1e-6_per_K": 8.3, "electrons_part_of_expansion_1e-6_per_K": 0.1, "mean_gruneisen_parameter_at_300_K": 1.7, "mean_frequency_by_third_of_the_modes_cm-1": {"lowest": 107, "middle": 187, "highest": 369}, "gruneisen_parameter_by_third_of_the_modes": {"lowest": 1.7, "middle": 1.8, "highest": 1.6}, "part_of_mean_expansion_by_third_of_the_modes_1e-6_per_K": {"lowest": 2.8, "middle": 2.9, "highest": 2.2}, "thermal_pressure_at_300_K_MPa_per_K": 4.2, "zero_point_swelling_percent_of_volume": 0.41, "volume_at_300_K_Å3_per_atom": 15.19, "density_at_300_K_g_per_cm3": 10.07, "static_bulk_modulus_GPa": 179, "bulk_modulus_at_0_K_GPa": 176, "bulk_modulus_at_300_K_GPa": 173, "heat_capacity_at_constant_pressure_at_300_K_J_per_K_mol_atoms": 22.9, "specific_heat_at_300_K_J_per_g_K": 0.249, "electrons_part_of_heat_capacity_J_per_K_mol_atoms": 0.3, "calculated_wavevectors": [{"at": "q = (0, 0, 1/2)", "percent_of_zone": 25.0, "modes_as_cm-1_and_gruneisen_parameter": [[41, 1.3], [41, 1.3], [42, 1.6], [42, 1.6], [69, 1.7], [69, 1.7], [101, 1.5], [101, 1.5], [108, 1.6], [108, 1.6], [116, 1.6], [116, 1.6], [131, 1.8], [131, 1.8], [133, 1.8], [133, 1.8], [144, 1.6], [144, 1.6], [148, 1.8], [148, 1.8], [151, 1.9], [151, 1.9], [170, 2.07], [170, 2.07], [171, 2.1], [171, 2.1], [191, 1.96], [191, 1.96], [202, 2.03], [202, 2.03], [301, 1.61], [301, 1.61], [301, 1.8], [301, 1.8], [339, 1.61], [339, 1.61], [349, 1.59], [349, 1.59], [366, 1.45], [366, 1.45], [371, 1.66], [371, 1.66], [397, 1.64], [397, 1.64], [401, 1.89], [401, 1.89], [411, 1.53], [411, 1.53]]}, {"at": "q = (1, 0, 1/2) ≡ (0, 1, 1/2)", "percent_of_zone": 25.0, "modes_as_cm-1_and_gruneisen_parameter": [[77, 1.6], [77, 1.6], [96, 1.6], [96, 1.6], [97, 1.6], [97, 1.6], [104, 1.7], [104, 1.7], [106, 1.7], [106, 1.7], [127, 1.9], [127, 1.9], [131, 1.9], [131, 1.9], [136, 1.6], [136, 1.6], [138, 1.8], [138, 1.8], [140, 1.9], [140, 1.9], [146, 1.9], [146, 1.9], [163, 1.9], [163, 1.9], [173, 2.05], [173, 2.05], [205, 1.89], [205, 1.89], [208, 1.81], [208, 1.81], [298, 1.58], [298, 1.58], [302, 1.62], [302, 1.62], [331, 1.66], [331, 1.66], [353, 1.68], [353, 1.68], [365, 1.45], [365, 1.45], [369, 1.7], [369, 1.7], [394, 1.82], [394, 1.82], [400, 1.56], [400, 1.56], [405, 1.64], [405, 1.64]]}, {"at": "q = (1/2, 1/2, 1/2)", "percent_of_zone": 50.0, "modes_as_cm-1_and_gruneisen_parameter": [[87, 1.6], [87, 1.6], [103, 1.8], [103, 1.8], [108, 1.8], [108, 1.8], [113, 1.5], [113, 1.5], [113, 1.7], [113, 1.7], [120, 1.6], [120, 1.6], [125, 1.7], [125, 1.7], [133, 1.9], [133, 1.9], [136, 1.8], [136, 1.8], [142, 1.8], [142, 1.8], [152, 1.9], [152, 1.9], [172, 1.79], [172, 1.79], [192, 1.8], [192, 1.8], [203, 1.56], [203, 1.56], [215, 1.73], [215, 1.73], [299, 1.72], [299, 1.72], [319, 1.73], [319, 1.73], [344, 1.57], [344, 1.57], [346, 1.65], [346, 1.65], [372, 1.68], [372, 1.68], [385, 1.35], [385, 1.35], [398, 1.57], [398, 1.57], [407, 1.73], [407, 1.73], [411, 1.55], [411, 1.55]]}]}, "measured": ["Measured: density 9.97 g/cm³ (orthorhombic, X-ray density, X-ray diffraction).", "Measured: volume 15.35 Å³/atom (diffraction)."], "structure": {"cell": {"a": 3.825, "b": 9.801, "c": 12.854}, "sites": [["Hf", "4c", 0, 0.1336, 0.25], ["Hf", "8f", 0, 0.4264, 0.1177], ["Ni", "8f", 0, 0.2814, 0.5881], ["Si", "4c", 0, 0.8385, 0.25], ["Si", "8f", 0, 0.1118, 0.0407]], "relaxed_in": "r²SCAN", "starting_structure": "a measured one from the Crystallography Open Database"}, "ground_state": {"method": "r²SCAN", "program": "dft", "energy_above_hull_meV_per_atom": 0, "magnetic_order": "none"}, "notes_on_the_results": {"notes": ["The wavevectors were chosen by the learned potentials PET-OMAD and PET-MAD, which give 8.6 and 10.2 × 10⁻⁶/K for the mean coefficient at 300 K, on structures that the potentials relaxed and DFT didn't. To judge by them, this set may miss the mean coefficient by 0.1 × 10⁻⁶/K, and an axis by 1.1.", "No mode at these wavevectors has a negative Grüneisen parameter.", "In DFT the crystal has no imaginary mode at the wavevectors that were calculated for these numbers, near the volume that zero-point motion gives it. The electrons are smeared by 0.25 eV, which can hide an instability that comes from states near the Fermi level. The crystal is stable throughout the zone in the learned potentials PET-OMAD, PET-MAD and PET-OMat, on structures that the potentials relaxed and DFT didn't.", "A separate calculation of its harmonic spectrum, by frozen waves, found no imaginary mode at its own wavevectors."]}, "run_times": {"this_property": ["The learned potential PET-OMAD, relaxation, and quasi-harmonic phonons in supercells (16-atom unit cell): 2.8 min on 4 vCPUs (AMD EPYC).", "The learned potential PET-MAD, relaxation, and quasi-harmonic phonons in supercells (16-atom unit cell): 4.2 min on 4 vCPUs (AMD EPYC).", "The learned potential PET-OMat, relaxation, and quasi-harmonic phonons in supercells (16-atom unit cell): 2.7 min on 4 vCPUs (AMD EPYC).", "r²SCAN single point, 32 runs (16 atoms, 160 k-points): 28 s to 2.7 min each on 4 vCPUs, summing to 29 min.", "r²SCAN single point, 168 runs (32 atoms): from 29 s (70 k-points) to 5.6 min (72 k-points) on 16 vCPUs, summing to 4.5 h.", "Together these used 75 vCPU-hours."]}}